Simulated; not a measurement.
{"formula": "CaLaY", "space_group": "P4/nmm", "property": "a calculation that gave no result", "of": {"calculation": "magnetocrystalline anisotropy", "settings": {"functional": "r2SCAN", "self-consistent": false}}, "method": {"name": "magnetocrystalline anisotropy, for the crystal as relaxed in r²SCAN", "program": "dft"}, "notes": ["The remaining notes are on the crystal's structure and ground state.", "r²SCAN can give a metal moments that are too large, or that the real one lacks, and can choose the wrong order."], "caution": "The crystal's structure or ground state is in some doubt; see the notes after the results.", "structure": {"origin_choice": 2, "cell": {"a": 3.729, "c": 16.54}, "sites": [["Ca", "2c", 0.25, 0.25, 0.0927], ["La", "2c", 0.25, 0.25, 0.4179], ["Y", "2c", 0.25, 0.25, 0.7355]], "relaxed_in": "r²SCAN", "starting_structure": "a calculated one from the Alexandria database"}, "ground_state": {"method": "r²SCAN", "program": "dft", "energy_above_hull_meV_per_atom": 35, "magnetic_order": "antiferromagnetic"}, "notes_on_the_results": {"notes": ["The anisotropy is not settled, since the spins' response to spin–orbit coupling could not be solved.", "The remaining notes are on the crystal's structure and ground state.", "Against the structure on which the magnetic orders were first compared, the lowest one's relaxation strains the crystal by up to 2.9%."]}, "run_times": {"this_calculation": ["r²SCAN single point with force-theorem magnetic anisotropy, stopped by an error (12 atoms, 98 k-points, spin-polarised): 4.5 min on 16 vCPUs (Intel Xeon)."]}}